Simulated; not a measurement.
{"formula": "ScSbO4", "space_group": "C2/c", "property": "refractive index and optical absorption", "method": {"name": "r²SCAN by independent particles, moved to HSE06's gap, without excitons, local fields, phonons or spin–orbit coupling", "program": "dft", "known_error": "In our tests on 54 crystals with direct gaps over 1.2 eV, it missed the refractive index measured below the gap by 3% on average, while Abbe numbers were about a quarter too high, and absorption near the edge was often only half the measured."}, "notes": ["If p, d or f levels of Sb form a band edge, spin–orbit coupling mixes them, which can shrink the spread between polarisations.", "The remaining notes are on the crystal's structure and ground state.", "The gap in r²SCAN is typically 20 to 30% too narrow, by our tests."], "values": {"refractive_index_at_long_wavelengths": 2.03, "electronic_permittivity": 4.11, "refractive_index_at_589_nm": 2.07, "refractive_index_at_589_nm_by_polarisation": {"along b": 2.04, "at 53° from c": 2.05, "at 12° from a": 2.11}, "birefringence_at_long_wavelengths": 0.073, "birefringence_at_589_nm": 0.076, "abbe_number": 35, "onset_of_direct_absorption_at_1_per_μm_eV": 4.51, "onset_above_band_gap_eV": 0.16, "onset_of_direct_absorption_at_10_per_μm_eV": 5.17, "direct_absorption_at_589_nm_per_μm": 0, "efficiency_of_an_ideal_solar_cell_0.5_μm_thick_by_direct_absorption_percent": 0.0}, "structure": {"cell": {"a": 6.744, "b": 10.662, "c": 4.924, "beta": 130.5}, "sites": [["Sc", "4e", 0, 0.1475, 0.25], ["Sb", "4e", 0, 0.5942, 0.25], ["O", "8f", 0.1733, 0.2884, 0.6696], ["O", "8f", 0.2387, 0.4642, 0.2571]], "relaxed_in": "r²SCAN", "starting_structure": "a calculated one from the Alexandria database"}, "ground_state": {"method": "r²SCAN", "program": "dft", "energy_above_hull_meV_per_atom": 69, "magnetic_order": "none"}, "notes_on_the_results": {"notes": ["Every transition is moved up by 1.05 eV, which makes the least direct gap 4.43 eV, as in HSE06. The band gap in HSE06 is 4.35 eV, and without phonons nothing is absorbed between the two.", "The transition across r²SCAN's least direct gap, at Γ, is allowed: its Kane energy 2|p|²/m is 1.30 eV, as a mean over polarisations.", "Some polarisation reaches 1 per μm at 4.44 eV, and at 4.98 eV all of them do, a spread of 0.54 eV. The first polarisation lies nearly perpendicular to the ab plane and the last at 7° from a, 86° apart.", "Up to 11 eV, the mean ε₂, smoothed by 0.1 eV, has peaks of 5.1 at 7.5 eV and 5.6 at 9.2 eV.", "The onsets share the error of HSE06's gap. In our tests on crystals other than halides to which it gave 4 to 6 eV, HSE06 missed 14 measured band gaps by 0.4 eV on average, nearly always too narrow, and 28 edges of absorption by as much, either way.", "The remaining notes are on the crystal's structure and ground state.", "The crystal lies 69 meV per atom above another structure of this formula, one from OQMD in space group P2_1/c."]}, "run_times": {"this_property": ["HSE06 single point with band energies (12 atoms, 45 k-points, bands at 6 k-points): 13 s on 16 vCPUs (Intel Xeon).", "r²SCAN single point with independent-particle optics (12 atoms, 144 k-points, 36-point k-mesh for the optics, 92 bands, k·p interpolation between the k-points): 49 s on 4 vCPUs (Intel Xeon).", "r²SCAN single point with independent-particle optics (12 atoms, 144 k-points, 1 k-point for the optics, 29 empty bands): 19 s on 4 vCPUs (Intel Xeon).", "Together these used 8.0 vCPU-minutes."]}}